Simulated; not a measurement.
{"formula": "LiBaB9O15", "space_group": "R-3c", "property": "the gap and the moments in HISS, a hybrid with two range separations", "method": {"name": "a middle-range hybrid, starting from the crystal as relaxed in r²SCAN", "program": "dft", "run_in": "HISS", "in_general": "HISS has exact exchange only at middle range (Lucero et al., 2012). Spin–orbit coupling and zero-point motion are left out. Allowing for those, in our tests it usually beat HSE06 in main-group semiconductors above 1.5 eV (tetrahedral ones mostly within 0.3), copper and silver halides, and wide-gap ionic crystals, though there it stays too narrow. Narrower gaps were too wide, and transition-metal oxides' by up to 3 eV. The DFT code gives the levels and the moments, and our own scripts find the band edges among them.", "caveats": ["The authors of HISS fitted its three parameters partly to the band gaps of a small set of solids, and this crystal may have been among them."]}, "notes": ["The DFT code calculated the crystal as relaxed in r²SCAN, with no atom moved, in HISS, which has exact exchange only at middle range, on PBE: at most 36%, where two electrons are 0.8 Å apart, and none where they meet or are far apart."], "structure": {"cell": {"a": 11.019, "c": 17.066}, "sites": [["Li", "6a", 0, 0, 0.25], ["Ba", "6b", 0, 0, 0], ["B", "18e", 0.4309, 0, 0.25], ["B", "36f", 0.0652, 0.2688, 0.1888], ["O", "18e", 0.1725, 0, 0.25], ["O", "36f", 0.0158, 0.2686, 0.9723], ["O", "36f", 0.1056, 0.5513, 0.7936]], "relaxed_in": "r²SCAN", "starting_structure": "a measured one from the Crystallography Open Database"}, "values": {"band_gap_by_HISS_in_eV": 8.33, "excess_of_the_least_direct_gap_over_the_band_gap_by_HISS_in_eV": 0}, "notes_on_the_results": {"notes": ["Band gap (HISS): 8.33 eV, direct, at Γ. r²SCAN's own gap is 6.23 eV, and direct."]}, "run_times": {"this_calculation": ["HISS single point with band energies (52 atoms, 3×3×3 k-mesh, bands at 3 k-points): 9.0 min on 16 vCPUs (Intel Xeon)."]}}